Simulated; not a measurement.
{"formula": "Rb2InRhO4", "space_group": "P-3m1", "property": "refractive index and optical absorption", "method": {"name": "r²SCAN by independent particles, moved to HSE06's gap, without excitons, local fields, phonons or spin–orbit coupling", "program": "dft", "known_error": "In our tests on 54 crystals with direct gaps over 1.2 eV, it missed the refractive index measured below the gap by 3% on average, while Abbe numbers were about a quarter too high, and absorption near the edge was often only half the measured."}, "notes": ["If this gap lies between the filled and the empty d levels of Rh, excitations within that shell can absorb light far below it.", "The onsets share the error of HSE06's gap. In our tests on 13 compounds of Ru, Rh or Os without moments, to which it gave under 2.3 eV, HSE06's gap was always wider than the measured one, by 0.35 eV on average.", "The remaining notes are on the crystal's structure and ground state.", "The gap of an oxide of Zn, Cd, In or tetravalent Sn in r²SCAN is often half the real one."], "structure": {"cell": {"a": 3.288, "c": 12.327}, "sites": [["Rb", "2d", "1/3", "2/3", 0.2616], ["In", "1a", 0, 0, 0], ["Rh", "1b", 0, 0, 0.5], ["O", "2d", "1/3", "2/3", 0.5744], ["O", "2d", "1/3", "2/3", 0.9074]], "relaxed_in": "r²SCAN", "starting_structure": "a calculated one from the Open Quantum Materials Database"}, "values": {"refractive_index_at_long_wavelengths": 2.14, "electronic_permittivity": 4.56, "refractive_index_at_589_nm": 2.23, "refractive_index_at_589_nm_by_polarisation": {"across c": 2.33, "along c": 2.02}, "birefringence_at_long_wavelengths": 0.236, "birefringence_at_589_nm": 0.304, "abbe_number": 14, "onset_of_direct_absorption_at_1_per_μm_eV": 3.2, "onset_above_band_gap_eV": 0.09, "onset_of_direct_absorption_at_10_per_μm_eV": 3.25, "direct_absorption_at_589_nm_per_μm": 0, "efficiency_of_an_ideal_solar_cell_0.5_μm_thick_by_direct_absorption_percent": 2.8}, "ground_state": {"method": "r²SCAN", "program": "dft", "energy_above_hull_meV_per_atom": 8, "magnetic_order": "none"}, "notes_on_the_results": {"notes": ["Every transition is moved up by 1.18 eV, which makes the least direct gap 3.12 eV, as in HSE06. That is also its band gap, to within 0.02 eV.", "The transition across r²SCAN's least direct gap, at Γ, is forbidden or nearly so: its Kane energy 2|p|²/m is under 0.01 eV. The first transition at that point whose mean Kane energy is 1 eV or more lies 1.87 eV higher.", "Some polarisation reaches 1 per μm at 3.20 eV, and at 3.31 eV all of them do, a spread of 0.11 eV. By axis, it is first reached at 3.20 eV across c and 3.31 eV along c.", "Up to 10 eV, the mean ε₂, smoothed by 0.1 eV, has 6 peaks, of which the lowest in energy and the most prominent are 2.0 at 3.4 eV, 7.0 at 5.4 eV, 4.7 at 6.5 eV and 5.8 at 7.7 eV.", "Sunlight (AM1.5G) offers 1.3 mA/cm² above the band gap of 3.11 eV, of which a film 500 nm thick on a mirror, with no reflection at its front, absorbs 1.1. With only the radiative loss of a perfect absorber with that gap, a film's efficiency would be 2.8%."]}, "run_times": {"this_property": ["HSE06 single point with band energies (8 atoms, 98 k-points, bands at 8 k-points): 22 s on 16 vCPUs (Intel Xeon).", "r²SCAN single point with independent-particle optics (8 atoms, 225 k-points, 67 bands, k·p interpolation between the k-points): 29 s on 4 vCPUs (Intel Xeon).", "r²SCAN single point with independent-particle optics (8 atoms, 225 k-points, 1 k-point for the optics, 18 empty bands): 13 s on 4 vCPUs (Intel Xeon).", "Together these used 8.7 vCPU-minutes."]}}